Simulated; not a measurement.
{"formula": "In2Ga", "space_group": "I4/mcm", "property": "optical response and colour of a metal", "method": {"name": "r²SCAN", "program": "dft", "known_error": "In our tests on 21 metals, its reflectance near 633 nm missed the measured one by 4 percentage points in the median, but by 19 to 28 in copper, TiN and AuAl₂, and in an earlier test by 38 in VN."}, "notes": ["The spectrum is that of independent particles, without local fields or spin–orbit coupling. The free electrons' damping isn't calculated, but taken as 0.1 eV. The transitions between bands are smeared by 0.1 eV, and their lifetimes, which would smooth peaks and dips, are left out.", "A reflectance is a flat surface's at normal incidence, and the colour is that of its mirror reflection in daylight. They and ε are means over polarisations. The film is free-standing and has that mean ε, and the sunlight is AM1.5G. The sphere is far smaller than the wavelength, and a value for a range is a mean over photon energy.", "The lowest plasmon is taken as the first energy at which ε₁ rises through zero with an ε₂ under 2, or under 5 if that zero is sharp. The strongest peak of energy loss can lie far higher. Over 8 eV ε₁ often grazes zero, so the plasmon can be many eV wide, and another zero could have counted. Its energy hasn't been tested against measurement."], "values": {"unscreened_plasma_energy_of_free_electrons_eV": 8.71, "least_unscreened_plasma_energy_over_polarisations_eV": 8.62, "polarisation_of_plasmon_and_onset": "none, as they are those of the mean ε", "lowest_plasmon_eV": 11.69, "interband_onset_eV": null, "reflectance_percent": {"450 nm": 88, "550 nm": 88, "633 nm": 88, "650 nm": 88}, "permittivity_at_633_nm": {"ε1": -42, "ε2": 20}, "interband_ε2": {"0.5 eV": 155, "0.75 eV": 118, "1 eV": 74, "1.25 eV": 54, "1.5 eV": 39, "2 eV": 18, "3 eV": 6.0, "5 eV": 1.1}, "plasmonic_quality_−ε1/ε2_at_633_nm": 2.1, "colour_CIELAB": {"L*": 95, "a*": 0, "b*": 0, "C*": 0}, "sunlight_absorbed_by_an_opaque_piece_percent": 12, "daylight_through_a_10_nm_film_percent": 12, "width_of_hyperbolic_range_eV": 0.0, "absorption_of_a_small_sphere_in_water_um2_per_um3": {"400 to 700 nm": 3.9, "700 to 1350 nm": 1.1}, "mean_interband_ε2_from_800_to_2500_nm": 82}, "structure": {"cell": {"a": 7.127, "c": 5.623}, "sites": [["In", "8h", 0.154, 0.654, 0], ["Ga", "4a", 0, 0, 0.25]], "relaxed_in": "r²SCAN", "starting_structure": "a calculated one from the Alexandria database"}, "ground_state": {"method": "r²SCAN", "program": "dft", "energy_above_hull_meV_per_atom": 54, "magnetic_order": "none"}, "notes_on_the_results": {"notes": ["The free electrons' plasma energy is 8.71 eV (8.6 across c and 8.9 along c). With the transitions between bands, the lowest plasmon lies at 11.69 eV, where the mean ε₁ rises through zero and ε₂, with the free electrons' part, is 0.08.", "The mean ε₂ of the transitions between bands is already over 1 at 0.3 eV, the lowest energy that is looked at, so no onset is given. A clear window, in which it stays under 1 just above the plasmon, is looked for only where the plasmon lies under 5 eV.", "At 633 nm, depending on the polarisation, it reflects 85% across c and 93% along c, a contrast of 7 points by the unrounded values.", "The absorption of a small sphere of it in water has no strong, clear peak between 0.5 and 5 eV, but rises to 57 μm² per μm³ by 5 eV. The sphere's plasmon needs ε₁ near −3.5 and a small ε₂."]}, "run_times": {"this_property": ["r²SCAN single point with independent-particle optics (6 atoms, 8×8×8 k-mesh, 83 bands, k·p interpolation between the k-points): 73 s on 4 vCPUs (AMD EPYC)."]}}